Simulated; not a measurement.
{"formula": "NiPt", "space_group": "P4/mmm", "property": "magnetocrystalline anisotropy and orbital moments", "method": {"name": "r²SCAN with spin–orbit coupling, in the projected form, by second variation, summed by tetrahedra", "program": "dft", "known_error": "On 20 ferromagnetic metals in our tests, given their measured structures and orders, it had the measured easy direction for 16 and the anisotropy constant within a factor of two for 10, but another order can reverse its sign. r²SCAN has no unique form for spins that can tilt. On 60 random magnets with small cells, in the DFT code but with smearing, older PAW data and coarser k-meshes, the spin–orbit part in its multicollinear form, which we trust less, differed from the projected form's by a median of 21%, and had the other sign for 6. In the projected form, second variation came within 10% of self-consistent runs for 56 of the 58 of those that had both."}, "notes": ["These values belong to the calculated collinear order, which may well not be the real one, and another order would have others.", "The anisotropy field is 2K/M, the magnetic hardness is √(K/μ₀M²), and the bound on the energy product is for a coercivity as large as that field.", "With so heavy an element, second variation can be a third off a self-consistent result.", "The remaining notes are on the crystal's structure and ground state.", "r²SCAN can give a metal moments that are too large, or that the real one lacks, and can choose the wrong order."], "caution": "The crystal's structure or ground state is in some doubt; see the notes after the results.", "values": {"anisotropy_constant_MJ_per_m3": 3.29, "anisotropy_energy_meV_per_magnetic_atom": 0.54, "easy_axis": "c", "direction_is_clear_of_the_k_point_error": true, "anisotropy_field_T": 14, "magnetic_hardness_parameter": 3.48, "bound_on_the_energy_product_kJ_per_m3": 68, "spin_magnetisation_T": 0.58, "orbital_moments_μB": {"spins along c": {"Ni": 0.052, "Pt": 0.09}, "spins along a": {"Ni": 0.016, "Pt": 0.114}}}, "measured": ["Measured on Ni0.5Pt0.5 (alloy, Fm-3m): saturation moment per atom 0.22 μB (average moment per atom).", "Measured on NiPt (disordered, Fm-3m): saturation moment per atom 0.25 μB (disordered, vibrating sample magnetometer)."], "structure": {"cell": {"a": 2.71, "c": 3.572}, "sites": [["Ni", "1a", 0, 0, 0], ["Pt", "1d", 0.5, 0.5, 0.5]], "relaxed_in": "r²SCAN", "starting_structure": "a calculated one from the Alexandria database"}, "ground_state": {"method": "r²SCAN", "program": "dft", "energy_above_hull_meV_per_atom": 0, "magnetic_order": "ferromagnetic", "kind_of_order_is_decided_in_this_method": false}, "notes_on_the_results": {"notes": ["Spin–orbit coupling is added to the collinear state by second variation. In r²SCAN the spin moments within atomic spheres are Ni 1.00, Pt 0.40 μB. The magnetic atoms are taken to be those of Ni.", "The easy axis is c. Spins at right angles to it, along a, cost 0.54 meV per magnetic atom more, so K = 3.29 MJ/m³, to within about 0.44 from the k-points and how they are summed.", "In meV per magnetic atom, the energy along a less that along c is made of +0.53 from spin–orbit coupling in second variation with smearing, +0.01 from removing the smearing and +0.00 from the dipolar fields between the atoms (without a sample's shape). Half the change in each element's spin–orbit energy is Ni +0.51, Pt +0.05. That splits what two elements cause together equally between them, and would add up to the first part if second order were exact.", "Orbital moments are means over a site's atoms, projected on orthogonalised (Löwdin) atomic orbitals, in second variation, and positive where parallel to the atom's spin.", "The dipolar part is summed over the spin density of the run without spin–orbit coupling. It leaves out each atom's field on itself, taking an atom to be all the points that lie nearest to it.", "In its projected form, r²SCAN sees the spin density only along the direction that is being tested, so a tilt of the spins away from that direction has no exchange field.", "The finest k-mesh has 18,522 points. The directions' energies are summed on it by tetrahedra, which have no smearing but converge more slowly with the k-mesh. The density, the spin and orbital moments and the elements' shares have a Gaussian smearing of 0.1 eV. The PAW data and the cutoff, of 627 eV, are the defaults of the DFT code.", "The anisotropy is for 0 K, and includes the dipolar energy. We haven't tested the orbital moments against measurements. The anisotropy belongs to the distorted crystal, and can be quite different in space group Pm-3m, with which the relaxation began.", "The remaining notes are on the crystal's structure and ground state.", "The crystal's relaxation began in space group Pm-3m with 2 atoms in the primitive cell, and didn't keep that symmetry.", "Learned potentials relaxed some other structures of this formula and put them higher, and DFT didn't calculate them, so one may still be lower.", "The magnetic order is undecided, since an order that lay near or below parallel spins in rougher runs has no final run on this structure."]}, "run_times": {"this_property": ["r²SCAN single point (4 atoms, 686 k-points, spin-polarised): 10 s on 4 vCPUs (Intel Xeon).", "NumPy and SciPy, dipolar sum over the spin density: 1 s on 4 vCPUs (Intel Xeon).", "r²SCAN single point with force-theorem magnetic anisotropy, continued from the converged state, 2 runs (4 atoms, 686 k-points, spin-polarised): 91 s (5,488-point k-mesh for the non-self-consistent bands) and 2.9 min (18,522-point k-mesh for the non-self-consistent bands) on 4 vCPUs (Intel Xeon).", "Together these used 18 vCPU-minutes."]}}